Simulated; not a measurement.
{"formula": "LiV2B6", "space_group": "P6/mmm", "property": "orbital make-up of the electronic states", "method": {"name": "r²SCAN, with Löwdin's projections of the states", "program": "our DFT code", "known_error": "In our tests on 61 crystals, our DFT code and VASP agreed within 0.05 eV on a centre and 1 point on a share nine times in ten, but another choice of orbitals often changes a share by 10 to 60% of itself, and typically moves a centre by 0.1 eV, or by 0.3 for an early metal's d and 0.7 for a metal's p."}, "notes": ["Our DFT code projects the states on free atoms' orbitals, made orthogonal by Löwdin's method, and our own script averages over energy, so counts and shares are approximate.", "A shell's centre is the mean energy of the middle 80% of its filled states, over all its element's atoms, and its marks are the means around their 10% and 90% points. Its count includes its share of the bonds, so a formally empty shell has one too.", "Energies are from the Fermi level, and states are counted down to −17 eV. A shell may have gaps between its marks, so its centre is a mean and needn't be a level. Weight in a distant band can pull a mark far out, and the centre too.", "Densities of states are of both spins, and are converged to about 5%, except beside narrow peaks and in dips. Those at the Fermi level are averaged over about 0.1 eV, so beside a steep edge they take in its tail.", "The rest of the states lies in shells that aren't named, such as most elements' outer s, or in no orbital, as between the atoms. Most metals' empty p shells aren't projected on, so their neighbours' counts and shares take in part of that weight."], "caution": "The crystal's structure or ground state is in some doubt; see the notes after the results.", "structure": {"cell": {"a": 5.155, "c": 3.045}, "sites": [["Li", "1a", 0, 0, 0], ["V", "2c", "1/3", "2/3", 0], ["B", "6k", 0.3333, 0, 0.5]], "relaxed_in": "r²SCAN", "starting_structure": "a calculated one from the Alexandria database"}, "values": {"filled_shells": {"V 3d": {"electrons_per_atom": 3.8, "centre_eV": -2.98, "lower_mark_eV": -7.5, "upper_mark_eV": -0.5}, "B 2p": {"electrons_per_atom": 2.6, "centre_eV": -4.98, "lower_mark_eV": -9.9, "upper_mark_eV": -1.9}}, "states_at_the_fermi_level_per_eV_per_atom": 0.28, "mean_states_per_eV_per_atom_in_ranges_from_the_fermi_level": {"−1.5 to 0 eV": 0.25, "−0.3 to 0 eV": 0.23, "0 to 0.3 eV": 0.28, "0 to 1.5 eV": 0.44}, "shares_at_the_fermi_level_percent": {"V 3d": 73, "B 2p": 24, "the rest": 3}, "states_at_the_fermi_level_per_eV_per_atom_of_its_element": {"V 3d": 0.94, "B 2p": 0.1}}, "ground_state": {"method": "r²SCAN", "program": "our DFT code", "energy_above_hull_meV_per_atom": 33, "magnetic_order": "none"}, "notes_on_the_results": {"notes": ["Within 1.5 eV of the Fermi level the density of states, per eV and atom and averaged over about 0.1 eV, is highest (0.78) at +1.40 eV. Within 1.5 eV of the Fermi level it is lowest (0.18) at −0.95 eV.", "The remaining notes are on the crystal's structure and ground state.", "The crystal lies 33 meV per atom above another structure of this formula, one from our own calculations in space group R-3m."]}, "run_times": {"this_property": ["Our DFT code, r²SCAN single point with density of states (9 atoms, 768 k-points, 4,950-point k-mesh for the density of states): 16 s on 4 vCPUs (Intel Xeon)."]}}